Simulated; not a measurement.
{"formula": "Ag2GaSbSe4", "space_group": "I-4", "property": "dielectric response", "method": {"name": "r²SCAN perturbation theory for the field, and r²SCAN+rVV10 finite displacements for the vibrations, at 0 K", "program": "dft", "known_error": "In our tests against measurements, in r²SCAN, electronic permittivities over 5, in transition metals' compounds, were typically 16% too high (12 crystals)."}, "notes": ["In our tests on crystals that have gaps under 1.5 eV and no Pb or Bi, the electronic permittivity was up to 40% off.", "The indices and the reflectance, at normal incidence, hold well below the gap and above the vibrations, and the polarisability is by Clausius and Mossotti's relation. A single permittivity is a mean over directions, and the single index and the reflectance follow from the mean electronic permittivity. The principal indices are listed lowest first, and the birefringence is their spread.", "Tensors have x along a and y in the plane of a and b, and a Born tensor is that of the atom at its site's listed position, with a row for each direction of the field. An element's sites are numbered in the structure's order.", "The listed frequencies are harmonic, at Γ and transverse, with each degenerate set given once, and a negative one is imaginary. Stability away from Γ wasn't calculated.", "The values leave out spin–orbit coupling.", "The remaining notes are on the crystal's structure and ground state.", "r²SCAN+rVV10 puts Cu's and Ag's filled d levels too high, so such a compound's gap is typically 0.6 to 1.1 eV too narrow, and can close."], "caution": "Some of these results are doubtful; see the notes after them.", "structure": {"cell": {"a": 6.054, "c": 11.974}, "sites": [["Ag", "2a", 0, 0, 0], ["Ag", "2c", 0, 0.5, 0.25], ["Ga", "2b", 0, 0, 0.5], ["Sb", "2d", 0, 0.5, 0.75], ["Se", "8g", 0.2224, 0.2441, 0.3869]], "relaxed_in": "r²SCAN+rVV10", "starting_structure": "a calculated one from the Alexandria database"}, "values": {"static_permittivity": null, "electronic_permittivity": 9.31, "ionic_permittivity": null, "refractive_index": 3.05, "principal_refractive_indices": [3.022, 3.022, 3.107], "birefringence": 0.085, "reflectance_below_the_gap": 0.256, "electronic_polarisability_Å3_per_formula_unit": 38.5, "static_permittivity_tensor": null, "electronic_permittivity_tensor": [[9.13, 0, 0], [0, 9.13, 0], [0, 0, 9.66]], "born_charges_e": [{"site": "Ag1", "mean": 1.16, "tensor": [[1.22, -0.07, 0], [0.07, 1.22, 0], [0, 0, 1.03]]}, {"site": "Ag2", "mean": 1.13, "tensor": [[1.25, -0.09, 0], [0.09, 1.25, 0], [0, 0, 0.87]]}, {"site": "Ga", "mean": 2.83, "tensor": [[2.44, 1.04, 0], [-1.04, 2.44, 0], [0, 0, 3.61]]}, {"site": "Sb", "mean": 3.17, "tensor": [[2.84, -0.2, 0], [0.2, 2.84, 0], [0, 0, 3.82]]}, {"site": "Se", "mean": -2.07, "tensor": [[-2.38, 0.19, 1.56], [0.52, -1.5, -0.36], [1.38, -0.2, -2.33]]}], "infrared_active_frequencies_cm-1": [-19, 42, 48, 52, 115, 130, 140, 140, 156, 159, 226, 228], "permittivity_that_each_adds": null, "other_optical_frequencies_cm-1": [149, 154, 193], "highest_polar_longitudinal_frequency_cm-1": 244}, "ground_state": {"method": "r²SCAN+rVV10", "program": "dft", "energy_above_hull_meV_per_atom": 125, "magnetic_order": "none"}, "notes_on_the_results": {"notes": ["The least direct gap is only 1.34 eV in r²SCAN+rVV10, whose gaps are usually too narrow, so the electronic permittivity and the figures that grow with it may be too large. In our tests r²SCAN's ε∞ was 7% above measurement in GaAs, but 29% in Cu₂O, whose band edge has d states.", "The static permittivity is too unsure to count as a result. A polar vibration, at 19i cm⁻¹, is too near zero to tell whether the crystal would distort, since for such a vibration a real frequency under 20 cm⁻¹ can't be told from an imaginary one. From the electrons and the real vibrations alone, the static permittivity would be 13.8 in the plane of a and b and 16.5 along c, with a mean of 14.7. That leaves out a polar vibration that came out imaginary or at zero, so a real crystal's value may be far higher for a field along that vibration's dipole.", "The lowest optical vibration's kinetic energy is 52% Ag and 39% Se, and the highest one's 52% Ga and 46% Se.", "By site, the lowest vibration's kinetic energy is 39% Se, 32% Ag1 and 20% Ag2."]}, "run_times": {"this_property": ["r²SCAN+rVV10 finite-difference Γ-point phonons with their ground state, 2 runs (8 atoms): 1.8 min (5×5×5 k-mesh) and 6.6 min (432 k-points) on 16 vCPUs (Intel Xeon).", "r²SCAN DFPT permittivity and Born charges with their ground state (8 atoms, 5×5×5 k-mesh, further k-points of its own for the field's response): 52 s on 16 vCPUs (Intel Xeon).", "Together these used 2.5 vCPU-hours."]}}